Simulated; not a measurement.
{"formula": "Tm4O4(BO3)Cl", "space_group": "P2_1/c", "property": "point defect", "of": {"defect": "S on Cl's site"}, "method": {"name": "HSE06 supercell at one k-point, with the atoms held where r²SCAN left them after a search in PBEsol, and corrected for its size", "program": "VASP 6.6.1, with our DFT code for the band gap and the permittivities, and pydefect 0.10.1 for the correction"}, "notes": ["Charges from +3 to −1 were calculated, in a supercell of 104 atoms whose images lie 11.5 Å apart. There, at one mean-value k-point, away from Γ, VASP relaxed 16 defect structures with PBEsol, and then, with r²SCAN, the best at each charge that the defect held. A relaxation stops, often at its first step in the second functional, once it is predicted to gain under 4 meV more in the first or 8 meV in the second, and that gain is counted. One that runs out of steps may have up to 50 meV left. The size correction (after Kumagai and Oba) uses a static permittivity of 9.2 to 12.7 by axis.", "The remaining notes are on the crystal's structure and ground state.", "Tm is calculated as trivalent, with its 4f electrons held in the core, so their moment and levels are left out. Its PAW file is pslibrary's, regenerated with an added f projector that was set by agreement with VASP.", "Tm's empty 4f level may really lie below the conduction band, and narrow the gap.", "The gap in r²SCAN is usually too narrow, unless a real 4f level lies inside it."], "caution": "Some of these results are doubtful; see the notes after them.", "structure": {"cell": {"a": 8.403, "b": 7.875, "c": 11.953, "beta": 118.92}, "sites": [["Tm", "4e", 0.0677, 0.1403, 0.4184], ["Tm", "4e", 0.0722, 0.6169, 0.4067], ["Tm", "4e", 0.295, 0.1239, 0.7768], ["Tm", "4e", 0.3178, 0.6147, 0.7778], ["B", "4e", 0.3701, 0.1317, 0.0859], ["O", "4e", 0.04, 0.1226, 0.5971], ["O", "4e", 0.0765, 0.6205, 0.5928], ["O", "4e", 0.1809, 0.1176, 0.2825], ["O", "4e", 0.1874, 0.6374, 0.2716], ["O", "4e", 0.2705, 0.1091, 0.9559], ["O", "4e", 0.3869, 0.2072, 0.6334], ["O", "4e", 0.4415, 0.5022, 0.6674], ["Cl", "4e", 0.3802, 0.6552, 0.0293]], "relaxed_in": "r²SCAN", "starting_structure": "a calculated one from the Materials Project"}, "values": {"host_band_gap_eV": 6.53, "stable_charges": [3, 1, 0, -1], "further_charges_may_be_stable": true, "transition_levels": [{"charges": "+3/+1", "above_valence_band_eV": 1.14, "below_conduction_band_eV": 5.39}, {"charges": "+1/0", "above_valence_band_eV": 1.91, "below_conduction_band_eV": 4.62}, {"charges": "0/-1", "above_valence_band_eV": 2.04, "below_conduction_band_eV": 4.49}]}, "ground_state": {"method": "r²SCAN", "program": "our DFT code", "energy_above_hull_meV_per_atom": 2, "magnetic_order_without_4f_moments": "none"}, "notes_on_the_results": {"notes": ["VASP then ran HSE06 on five of the defect's structures and on the perfect cell, with the atoms held. Those are the states that were stable in r²SCAN or might become so, and the hybrid hasn't tested any other charge. The valence-band top is the perfect cell's highest level, moved by r²SCAN's step from its k-point to the true top, and the gap of 6.5 eV is HSE06's by our DFT code. The 4f electrons of Tm are held in the core, so any band edge, level or trapping that they would bring is left out.", "As the Fermi level rises through the gap, the defect's charge goes from +3 to +1, then 0, then −1. (+3/+1) lies 1.14 eV above the valence-band top and 5.39 eV below the conduction-band bottom. It takes more than one electron at once (negative U), and there the charge +2 lies 0.62 eV higher. (+1/0) lies 1.91 eV above the valence-band top and 4.62 eV below the conduction-band bottom. (0/−1) lies 2.04 eV above the valence-band top and 4.49 eV below the conduction-band bottom.", "Counting from the valence-band top, the study from r²SCAN's energies, in the same gap, has (+3/+1) at 0.99 eV; (+1/0) at 1.69 eV; (0/−1) at 2.09 eV.", "At a charge of −1, it has 5 Tm at 2.77 to 3.12 Å and 9 O at 3.13 to 3.50 Å, where Cl had 5 Tm at 2.81 to 3.27 Å and 9 O at 3.07 to 3.42 Å. At a charge of 0, with one unpaired electron and 70% of the atoms' spin on one S, it has 10 O at 2.78 to 3.51 Å, 5 Tm at 2.90 to 3.30 Å and 1 Cl at 3.46 Å, where Cl had 5 Tm at 2.81 to 3.27 Å, 10 O at 3.07 to 3.48 Å and 1 Cl at 3.45 Å. At a charge of +1, it has 5 O at 1.78 to 3.44 Å and 2 Tm at 2.76 to 2.80 Å, where Cl had 5 Tm at 2.81 to 3.27 Å and 9 O at 3.07 to 3.42 Å (of which 3 Tm are now 3.45 to 3.97 Å away and 4 O are now 3.32 to 4.10 Å away), and lies 0.8 Å off the site. At a charge of +3, it has 5 O at 1.64 to 3.35 Å and 2 Tm at 2.62 to 3.23 Å, where Cl had 5 Tm at 2.81 to 3.27 Å and 9 O at 3.07 to 3.42 Å (of which 3 Tm are now 3.81 to 4.37 Å away and 5 O are now 3.91 to 4.89 Å away), and lies 1.7 Å off the site, and one O atom has moved 0.9 Å towards the defect's site.", "At a charge of +3, HSE06 leaves a force of 0.8 eV/Å, net of any in the perfect cell, on an atom, so that state might gain up to some tenths of an eV by relaxing.", "No charge more positive than +3 was calculated, though it may reach one, so a level may be missing. Only the nearest neighbours are listed, so longer bonds may be left out.", "The charge 0 is stable by only 0.07 eV, which is within this method's error, so it may not be stable at all. In the study in r²SCAN, the last hole at a charge of +3 is bound hardly more deeply, if at all, than one that traps itself in the perfect crystal, which gains 0.88 eV with its self-interaction avoided. So it may belong or pass to the host, and that charge may not be stable. HSE06 often makes so wide a gap too narrow, by a few tenths of an eV or, in the widest, by over 2 eV, so levels may lie further from one edge or both than is given, and one just inside the true gap may be missed."], "on_the_method": {"known_error": "Only two deep acceptors' levels were checked, which were 0.06 and 0.13 eV deeper than measured."}}, "run_times": {"this_property": ["Our DFT code, r²SCAN single point (52 atoms, 18 k-points): 16 s on 16 vCPUs (AMD EPYC).", "Our DFT code, HSE06 single point with band energies (52 atoms, 12 k-points, bands at 1 k-point): 3.5 min on 32 vCPUs (AMD EPYC).", "Our DFT code, r²SCAN single point with band energies (52 atoms, 30 k-points, bands at 4 k-points): 17 s on 16 vCPUs (AMD EPYC).", "Our DFT code, r²SCAN DFPT Γ-point phonons, permittivity and Born charges with their ground state (52 atoms, 18 k-points, 32-point k-mesh for the field's response in a reduced basis): 62 min on 16 vCPUs (AMD EPYC).", "pydefect, finite-size charge corrections, 22 runs: 2 to 4 s each on 4 vCPUs, summing to 52 s.", "Its runs, timed or not, include those on the perfect crystal, and the semilocal search for the defect's structures."]}}